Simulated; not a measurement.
{"formula": "Ca6AuN3", "space_group": "P2_1/m", "property": "relaxed structure and formation energy", "method": {"name": "r²SCAN", "program": "dft", "known_error": "On compounds other than oxides and halides in our tests, it missed measured formation enthalpies by 0.06 eV per atom and volumes by 1.6% on average. Its competing phases and elements may have used any of our builds. Put on one zero, their energies agreed within 0.13 meV per atom in nine of ten, but about one magnetic run in fifty ended in another state."}, "notes": ["DFT took every step of the relaxation. No distortion of lower symmetry was looked for, except any that an order of spins or orbitals brings, so the crystal may be unstable against one.", "The values with spin–orbit coupling rest on a further run, with no atom moved. All the others leave it out.", "The hull is built from a list of measured and predicted phases of these elements, in the same method. Most of those were relaxed by a learned potential and then loosely by DFT, which in a few left the potential's cell as it was.", "In our tests the cohesive energies of 22 transition metals missed by 0.4 eV per atom on average, and a compound carries its elements' errors in proportion.", "The states at the Fermi level are averaged over about 0.1 eV.", "A label such as Ca1 counts that element's sites, in the structure's order.", "The formation energy is relative to fcc Ca, fcc Au and N₂ molecules.", "Our list of phases has no other structure of this formula, so none was compared."], "structure": {"cell": {"a": 9.911, "b": 3.612, "c": 11.884, "beta": 103.09}, "sites": [["Ca", "2e", 0.0226, 0.25, 0.1112], ["Ca", "2e", 0.1578, 0.25, 0.7517], ["Ca", "2e", 0.2764, 0.25, 0.3275], ["Ca", "2e", 0.4338, 0.25, 0.5925], ["Ca", "2e", 0.6936, 0.25, 0.9859], ["Ca", "2e", 0.8885, 0.25, 0.5318], ["Au", "2e", 0.5428, 0.25, 0.1925], ["N", "2e", 0.1328, 0.25, 0.9453], ["N", "2e", 0.6562, 0.25, 0.5448], ["N", "2e", 1.0031, 0.25, 0.3493]], "relaxed_in": "r²SCAN", "before_relaxation": {"source": "a calculated one from the Alexandria database", "space_group": "P2_1/m", "cell": {"a": 10.25, "b": 3.588, "c": 11.866, "beta": 101.78}, "sites": [["Ca", "2e", 0.0199, 0.25, 0.1147], ["Ca", "2e", 0.1634, 0.25, 0.7468], ["Ca", "2e", 0.3034, 0.25, 0.313], ["Ca", "2e", 0.4213, 0.25, 0.5834], ["Ca", "2e", 0.7034, 0.25, 0.9895], ["Ca", "2e", 0.8929, 0.25, 0.5466], ["Au", "2e", 0.5442, 0.25, 0.1915], ["N", "2e", 0.1348, 0.25, 0.9453], ["N", "2e", 0.6526, 0.25, 0.5547], ["N", "2e", 0.9767, 0.25, 0.3523]]}}, "values": {"formation_energy_eV_per_atom": -0.822, "energy_above_hull_meV_per_atom": 94, "cohesive_energy_eV_per_atom": 3.85, "band_gap_eV": 0.0, "states_at_fermi_level_per_eV_per_atom": 0.32, "unenhanced_sommerfeld_coefficient_mJ_per_K2_per_mol_of_atoms": 0.74, "density_g_per_cm3": 3.84, "volume_Å3_per_atom": 20.72, "magnetic_order": "none", "formation_energy_with_spin_orbit_eV_per_atom": -0.821, "band_gap_with_spin_orbit_eV": 0.0, "states_at_fermi_level_with_spin_orbit_per_eV_per_atom": 0.31, "dimensions_of_bonding": 3, "is_polar": false, "nearest_neighbours_Å": {"Ca–N": 2.34, "Ca–Au": 3.09}, "neighbours": {"Ca1": "4 N (2 at 2.37, 1 at 2.46 and 1 at 2.88 Å) [CaN₄, with angles of 95, 99 and 158°]", "Ca2": "3 N (1 at 2.37 and 2 at 2.53 Å), 3 Ca (2 at 3.23 and 1 at 3.29 Å) and 2 Au at 3.41 Å", "Ca3": "3 N (2 at 2.36 and 1 at 2.78 Å, the nearest two 100° apart), 6 Ca (3 at 3.16, 1 at 3.18 and 2 at 3.34 Å) and 1 Au at 3.39 Å", "Ca4": "3 N (1 at 2.40 and 2 at 2.46 Å) and 2 Au at 3.09 Å [CaN₃, with angles of 93 and 94°]", "Ca5": "2 N at 2.50 Å (92° apart), 3 Au (1 at 3.15 and 2 at 3.32 Å) and 1 Ca at 3.26 Å", "Ca6": "4 N (1 at 2.34, 2 at 2.39 and 1 at 2.67 Å) [CaN₄, with angles of 98, 105, 106 and 131°]", "Au": "8 Ca at 3.09 to 3.41 Å and 2 Au at 3.61 Å", "N1": "6 Ca (3 at 2.37, 1 at 2.46 and 2 at 2.50 Å) [NCa₆ octahedron, angles 81 to 99°]", "N2": "6 Ca at 2.34 to 2.46 Å [NCa₆ octahedron, angles 83 to 100°]", "N3": "7 Ca at 2.39 to 2.88 Å"}, "shortest_distances_of_other_pairs_Å": {"Ca–Ca": 3.08}, "lowest_mixture_of_other_formulas": [{"formula": "Ca3N2", "space_group": "Ia-3", "share_of_atoms": 0.5, "formation_energy_eV_per_atom": -0.953, "structure_is_from": "the Materials Project"}, {"formula": "Ca2N", "space_group": "R-3m", "share_of_atoms": 0.3, "formation_energy_eV_per_atom": -0.897, "structure_is_from": "the Materials Project"}, {"formula": "CaAu", "space_group": "P2_1/m", "share_of_atoms": 0.2, "formation_energy_eV_per_atom": -0.853, "structure_is_by_analogy": true}], "energy_above_that_mixture_meV_per_atom": 94}, "notes_on_the_results": {"notes": ["Through its 2 to 4 N, each Ca shares edges with 1 to 5 Ca, and corners with 8 to 13 Ca (Ca–N–Ca 68 to 176°). That count leaves out Au.", "No moments survive from a start with parallel spins."]}, "run_times": {"relaxation_and_ground_state": ["The learned potential PET-MAD, first guess at the structure, which DFT may not use (20 atoms): 14 s on 4 vCPUs (AMD EPYC).", "r²SCAN single point, 2 runs (20 atoms, 24 k-points, spin-polarised): 41 to 56 s each on 4 vCPUs (Intel Xeon).", "r²SCAN single point, 6 runs (20 atoms): from 10 s (84 k-points, light settings) to 44 s (210 k-points) on 16 vCPUs, summing to 1.9 min.", "r²SCAN relaxation, 4 runs (20 atoms): from 21 s (108 k-points, 9 steps) to 47 s (100 k-points, 14 steps) on 16 vCPUs, summing to 2.0 min.", "r²SCAN single point with band energies (20 atoms, 108 k-points, bands at 161 k-points): 22 s on 16 vCPUs (AMD EPYC).", "r²SCAN single point with density of states (20 atoms, 48 k-points, 384-point k-mesh for the density of states): 22 s on 16 vCPUs (Intel Xeon).", "r²SCAN+SOC single point with density of states (20 atoms, 48 k-points, 384-point k-mesh for the density of states): 82 s on 16 vCPUs (AMD EPYC).", "Together these used 1.7 vCPU-hours."]}}